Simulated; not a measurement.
{"formula": "EuCdPb", "space_group": "P6_3mc", "property": "plasma frequency and Fermi velocity", "method": {"name": "r²SCAN", "program": "The DFT code and BoltzTraP2 26.3.1", "known_error": "In our tests on 28 metals, its plasma frequencies missed the measured ones by 13% in the median and were mostly too high, most of all in the magnets Fe and FeSn, at 1.7 and 2.6 times the measured."}, "notes": ["BoltzTraP2 interpolated the bands from 259 irreducible k-points. The sums over the Fermi surface are at 300 K, without spin–orbit coupling. The plasma frequency is Drude's, unscreened. All electrons are taken to have one mean free path λ, which isn't calculated. Correlations that make electrons heavier are left out.", "These are the figures of the magnetic order that is given, and can change much with that order.", "The remaining notes are on the crystal's structure and ground state.", "r²SCAN puts Eu's filled 4f levels too high, which narrows the gap of a compound of divalent Eu or closes it, and its volume can be 5% too small.", "r²SCAN can choose the wrong magnetic order in a metal."], "caution": "Some of these results are doubtful; see the notes after them.", "structure": {"cell": {"a": 5.025, "c": 7.967}, "sites": [["Eu", "2a", 0, 0, 0], ["Cd", "2b", "1/3", "2/3", 0.2009], ["Pb", "2b", "1/3", "2/3", 0.7917]], "relaxed_in": "r²SCAN", "starting_structure": "a calculated one from the Materials Project"}, "values": {"plasma_frequency_eV": 1.46, "rms_fermi_velocity_1e5_m_per_s": 4.28, "resistivity_times_mean_free_path_1e-16_ohm_m2": 105, "lowest_plasma_frequency_eV": 1.05, "highest_plasma_frequency_eV": 1.63, "resistivity_times_mean_free_path_along_best_axis_1e-16_ohm_m2": 87.3, "resistivity_times_mean_free_path_along_worst_axis_1e-16_ohm_m2": 176, "spin_polarisation_of_current_percent": 54}, "ground_state": {"method": "r²SCAN", "program": "dft", "energy_above_hull_meV_per_atom": 0, "magnetic_order": "ferromagnetic", "kind_of_order_is_decided_in_this_method": false}, "notes_on_the_results": {"notes": ["The plasma frequency is 1.63 eV in the ab plane and 1.05 along c, with a root mean square of 1.46.", "The resistivity times λ is 87.3 × 10⁻¹⁶ Ω m² in the ab plane and 176 along c, with a harmonic mean of 105.", "The mean plasma frequency is 1.28 eV for the majority spin and 0.70 eV for the minority spin, which add in squares. In these sums the two spins have 0.10 and 0.03 states per eV and atom, with root-mean-square velocities of 4.26 and 4.34 × 10⁵ m/s. With one relaxation time, the current's spin polarisation is 54%, in favour of the majority spin.", "In this method it has few carriers, whose number rests on a slight overlap of the bands, so these figures are only rough.", "The remaining notes are on the crystal's structure and ground state.", "Learned potentials relaxed some other structures of this formula and put them higher, and DFT didn't calculate them, so one may still be lower.", "The magnetic order is undecided, since the lowest states are too close to rank with confidence.", "Spin–orbit coupling takes the ground state's density of states at the Fermi level from 0.13 to 0.20 per eV per atom."]}, "run_times": {"this_property": ["r²SCAN single point with band energies, 5 runs (6 atoms, 800 k-points, spin-polarised): from 22 s (bands at 48 k-points) to 52 s (bands at 259 k-points) on 16 vCPUs (AMD EPYC), summing to 3.0 min.", "BoltzTraP2, band interpolation and Boltzmann transport, 3 runs (6 atoms, 21 bands): from 14 s (48 irreducible k-points) to 15 s (259 irreducible k-points) on 4 vCPUs (AMD EPYC), summing to 44 s.", "Together these used 51 vCPU-minutes."]}}